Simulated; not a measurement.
{"formula": "CeNiIn4", "space_group": "Cmcm", "property": "orbital make-up of the electronic states", "method": {"name": "r²SCAN, with Löwdin's projections of the states", "program": "our DFT code", "known_error": "In our tests on 61 crystals, our DFT code and VASP agreed within 0.05 eV on a centre and 1 point on a share nine times in ten, but another choice of orbitals often changes a share by 10 to 60% of itself, and typically moves a centre by 0.1 eV, or by 0.3 for an early metal's d and 0.7 for a metal's p."}, "notes": ["Our DFT code projects the states on free atoms' orbitals, made orthogonal by Löwdin's method, and our own script averages over energy, so counts and shares are approximate.", "A shell's centre is the mean energy of the middle 80% of its filled states, over all its element's atoms, and its marks are the means around their 10% and 90% points. Its count includes its share of the bonds, so a formally empty shell has one too.", "Energies are from the Fermi level, and states are counted down to −12 eV, or −17 for Ce 5d, In 5s and In 5p. A shell may have gaps between its marks, so its centre is a mean and needn't be a level. Weight in a distant band can pull a mark far out, and the centre too.", "Densities of states are of both spins, and are converged to about 5%, except beside narrow peaks and in dips. Those at the Fermi level are averaged over about 0.1 eV, so beside a steep edge they take in its tail.", "The rest of the states lies in shells that aren't named, such as most elements' outer s, or in no orbital, as between the atoms. Most metals' empty p shells aren't projected on, so their neighbours' counts and shares take in part of that weight.", "The d shell of Ce is wide enough to take in part of the neighbours' states, so its weight in the filled states and at the Fermi level can be too high.", "These states are calculated without spin–orbit coupling, which would split Ce 4f and In 5p.", "The remaining notes are on the crystal's structure and ground state.", "r²SCAN leaves the 4f electron of trivalent Ce at the Fermi level, which can make an insulator a metal. A partly filled 4f shell has several states in r²SCAN, and a calculation can end in one that is up to 0.1 eV per atom above the lowest.", "r²SCAN can give a metal moments that are too large, or that the real one lacks, and can choose the wrong order."], "caution": "The crystal's structure or ground state is in some doubt; see the notes after the results.", "structure": {"cell": {"a": 4.469, "b": 16.917, "c": 7.18}, "sites": [["Ce", "4c", 0, 0.3842, 0.25], ["Ni", "4c", 0, 0.7253, 0.25], ["In", "4a", 0, 0, 0], ["In", "4c", 0, 0.5761, 0.25], ["In", "8f", 0, 0.1894, 0.0473]], "relaxed_in": "r²SCAN", "starting_structure": "a calculated one from the Materials Project"}, "values": {"filled_shells": {"Ce 5d": {"electrons_per_atom": 2.3, "centre_eV": -2.29, "lower_mark_eV": -6.2, "upper_mark_eV": -0.5}, "Ce 4f": {"electrons_per_atom": 1.2, "centre_eV": -0.47, "lower_mark_eV": -1.2, "upper_mark_eV": -0.2}, "Ni 3d": {"electrons_per_atom": 8.9, "centre_eV": -1.84, "lower_mark_eV": -2.8, "upper_mark_eV": -1.1}, "In 5s": {"electrons_per_atom": 1.1, "centre_eV": -5.67, "lower_mark_eV": -8.7, "upper_mark_eV": -2.2}, "In 5p": {"electrons_per_atom": 2.0, "centre_eV": -3.12, "lower_mark_eV": -7.3, "upper_mark_eV": -0.8}}, "states_at_the_fermi_level_per_eV_per_atom": 0.4, "mean_states_per_eV_per_atom_in_ranges_from_the_fermi_level": {"−1.5 to 0 eV": 0.74, "−0.3 to 0 eV": 0.46, "0 to 0.3 eV": 0.4, "0 to 1.5 eV": 1.32}, "shares_at_the_fermi_level_percent": {"In 5p": 36, "Ce 5d": 20, "Ce 4f": 19, "Ni 3d": 14, "In 5s": 8, "the rest": 4}, "states_at_the_fermi_level_per_eV_per_atom_of_its_element": {"Ce 5d": 0.49, "Ce 4f": 0.45, "Ni 3d": 0.33, "In 5s": 0.048, "In 5p": 0.22}}, "ground_state": {"method": "r²SCAN", "program": "our DFT code", "energy_above_hull_meV_per_atom": 0, "magnetic_order": "antiferromagnetic", "kind_of_order_is_decided_in_this_method": false}, "notes_on_the_results": {"notes": ["Within 1.5 eV of the Fermi level the density of states, per eV and atom and averaged over about 0.1 eV, is highest (3.54) at +1.45 eV. Within 1.5 eV of the Fermi level it is lowest (0.38) at +0.15 eV.", "The remaining notes are on the crystal's structure and ground state.", "The magnetic order is undecided, since the lowest states are too close to rank with confidence."]}, "run_times": {"this_property": ["Our DFT code, r²SCAN single point with density of states (24 atoms, 120 k-points, 540-point k-mesh for the density of states, spin-polarised): 4.9 min on 16 vCPUs (AMD EPYC)."]}}